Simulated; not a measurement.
{"formula": "La2P3N7", "space_group": "C2/c", "property": "large polarons", "method": {"name": "r²SCAN, by Fröhlich's model and Feynman's solution of it, from the band masses, the Born charges and the vibrations at Γ", "program": "dft", "known_error": "In our tests on six simple semiconductors and halides, the electrons' coupling lay within 20% of the value that follows from measurements in five (listed by Devreese, arXiv:cond-mat/0004497) and was half of it in CuCl (whose measured phonon we took from memory), and holes, edges of d or f bands and compounds of Pb, Bi or Po weren't tested."}, "notes": ["Masses are in electron masses, at the polar phonons' energy from each band edge, and α is the Fröhlich coupling. The model leaves out short-range forces, which can trap a carrier whatever its α.", "Here k is in the reciprocal vectors of the cell that is given.", "The remaining notes are on the crystal's structure and ground state.", "The gap in r²SCAN is typically 20 to 30% too narrow, by our tests."], "values": {"electron_frohlich_coupling": 2.16, "electron_polaron_binding_meV": 151, "electron_polaron_mass_m_e": 2.6, "hole_frohlich_coupling": null, "hole_polaron_binding_meV": null, "hole_polaron_mass_m_e": null, "mean_longitudinal_polar_phonon_meV": 68}, "structure": {"cell": {"a": 7.851, "b": 10.39, "c": 7.82, "beta": 111.1}, "sites": [["La", "8f", 0.2264, 0.042, 0.4787], ["P", "4e", 0, 0.7436, 0.25], ["P", "8f", 0.1145, 0.273, 0.1338], ["N", "4e", 0, 0.3445, 0.25], ["N", "8f", 0.0293, 0.3472, 0.9303], ["N", "8f", 0.107, 0.1212, 0.1336], ["N", "8f", 0.177, 0.163, 0.7713]], "relaxed_in": "r²SCAN", "starting_structure": "a guess, made by putting other elements into another crystal's structure, and relaxing or resizing it with learned potentials"}, "ground_state": {"method": "r²SCAN", "program": "dft", "energy_above_hull_meV_per_atom": 0, "magnetic_order": "none"}, "notes_on_the_results": {"notes": ["ε∞ is 5.22 and ε₀ is 14.5, and 1/ε∞ − 1/ε₀, as a mean over directions, is 0.122. The longitudinal polar modes that screen most lie between 24 and 139 meV. One mean stands for them only roughly.", "Electrons, at a point near k = (0.02, 0, −0.34): the conductivity mass is 1.7, and α uses ⟨√m⟩² = 1.4. Summed over the polar modes, α is 2.16, and with a mean phonon of 68 meV the length √(ħ/2mω) is 6.3 Å. The polaron is bound by 151 meV, and its mass is 2.6. Another valley at a point near k = (0.74, 0, −0.22), 0.12 eV further from the gap, is left out.", "Holes, at the zone-boundary point k = (0, 1, 0): the conductivity mass is 2.3, and α uses ⟨√m⟩² = 2.0. Summed over the polar modes, α is 2.58, and with a mean phonon of 68 meV the length √(ħ/2mω) is 5.3 Å. The polaron is bound by 181 meV, and its mass is 4.6. With the band's anisotropy, the coupling adds to the polaron's mass, to first order, as α = 3.30 would in a round band. By direction and band, the masses run from about 0.98 to 11 or more, so one mass stands for them only roughly. So heavy a carrier, with so short a length, may really be a small polaron, which this model doesn't describe. Many carriers would lie further from the edge than the band was followed, so the conductivity mass and the polaron's mass are rough. The band is no ellipsoid, and by a rough estimate its warping could change the polaron's mass by over a fifth. None of these numbers for the holes counts as a value, since in some directions their band turns back short of the energy at which its mass is fitted, so that the fitted masses jump from one direction to the next, and since in r²SCAN another valley at a point near k = (0.16, 0.6, −0.2), or a flat stretch of the band, lies within 0.05 eV of their edge, and the model leaves that out.", "Each band within 0.12 eV of an edge is calculated out to 0.4 Å⁻¹ from it, and interpolated smoothly between the calculated directions. The conductivity mass is from the carriers' mean squared speed in those bands, by Boltzmann's weights. Their kT is set to two fifths of the phonons' energy, so that a parabolic band's current would be carried at that energy.", "For the coupling and the range of masses, a band is taken as a parabola in each direction, which understates α and the polaron's mass where it flattens further out. Where it doesn't reach the phonons' energy, the parabola is fitted where it comes nearest to that, and is rough. In the coupling, a split-off band counts by its Boltzmann factor at 300 K, or is left out if it's over 0.04 eV away and flat in some direction. A polaron's mass is the conductivity mass times the factor that Feynman's whole solution gives for the ellipsoid that best fits its band."]}, "run_times": {"this_property": ["r²SCAN DFPT Γ-point phonons, permittivity and Born charges with their ground state (24 atoms, 36 k-points, further k-points of its own for the field's response): 36 s on 16 vCPUs (Intel Xeon).", "r²SCAN single point with band energies, 5 runs (24 atoms, 36 k-points): from 6 s (bands at 25 k-points) to 20 s (bands at 105 k-points) on 16 vCPUs (Intel Xeon), summing to 60 s.", "r²SCAN single point with band energies, 3 runs (24 atoms, 36 k-points, bands at 10 k-points): 13 to 23 s each on 4 vCPUs (Intel Xeon), summing to 57 s.", "Together these used 29 vCPU-minutes."]}}